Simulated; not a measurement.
{"material": "amorphous SiO₂/largely crystalline HfO₂ with an oxide layer of Tb", "family": "dipole layers between amorphous silica and largely crystalline hafnia", "design": {"dopant": "Tb", "codopant": null, "share": 50}, "added_cations_1e14_per_cm2": {"Tb": 7.26}, "method": "Learned potentials made this structure. NEP89 quenched the two films, and PET-MAD relaxed them, and then, with every mass set to 25 u, melted the middle of the stack at 5000 K, held it at 3200 K for 4.5 ps, cooled it to 1400 K in 9 ps and then to 100 K, and relaxed it. r²SCAN in our DFT code at 500 eV (PAW, Γ point, dipole correction) then relaxed it for up to 12 steps, towards 0.12 eV/Å. Atoms tagged 0 stayed where the potentials put them, and those tagged 2 moved as one body. The undoped stacks' and crystalline oxides' values were calculated beforehand in our DFT code, with the same PAW files. A threshold shift is the vacuum step of a blank, which is the same stack with a layer of HfO₂, less this stack's. The learned potential is poor for open 4f shells, so it melted Y in place of Tb, and only the DFT relaxation tells the two apart. There Tb is trivalent, with its 4f electrons held in the core, so their levels are left out of the gap.", "check_against_measurements": "This method missed its check: for six elements, differences between mean shifts were 0.32 V off, where 0.25 was allowed and predicting no change gives 0.44. That supports a large change's direction, and not its size. The other quantities are unchecked. No measured shift was compared for Tb.", "limits": "There is no silicon channel, gate metal or fixed charge, and the layer was put at the interface by hand. The potentials have no explicit long-range electrostatics. PET-MAD's energies favour large dipoles more than r²SCAN's do, so it probably exaggerates differences between layers. The slab's free faces can set its gap. The melt's height is fixed by an assumed volume for each oxide, which the added thickness mostly repeats.", "note": "This is one small glass. Its step scatters from glass to glass by 0.6 to 1.2 V, depending on the layer, so only the mean of many is a prediction. A state's shares are as our DFT code divides it among the atoms, and another division would give other shares.", "caution": "Some of these results are doubtful; see the notes after them.", "zero_of_the_shifts": "The blank only adds HfO₂ to HfO₂, which should shift nothing, yet its vacuum step lies 0.26 ± 0.05 V from that of the stack with no layer, for an unknown cause. So the zero of these shifts is unsure by about that much, and those from the blank were mostly more negative than the measured ones.", "threshold_shift_of_all_cells_V": {"mean": -0.387, "standard_error": 0.08, "cells": 128, "mean_from_the_stack_with_no_layer": -0.123}, "r2SCAN": {"vacuum_step_hafnia_less_silica_eV": 0.035, "slab_gap_eV": 4.063, "highest_filled_state_shares": {"O": 0.94, "Si": 0.0, "Hf": 0.04, "Tb": 0.01}, "lowest_empty_state_shares": {"O": 0.69, "Si": 0.26, "Hf": 0.0, "Tb": 0.04}, "threshold_shift_V": -1.579, "largest_force_left_eV_per_angstrom": 0.066, "dopants": {"Tb": {"effective_coordination_number": 5.0, "oxygen_bond_angstrom": 2.249, "share_of_its_oxygens_on_Si": 0.41, "share_of_its_oxygens_on_Hf": 0.56}}, "Si_O_Si_bridges": 43, "oxygens_on_one_Si": 10, "O_O_bonds": 0}, "structure_from_the_learned_potentials": {"cell_angstrom": [10.5, 10.5, 29.0], "elements": "O Si Si Si O O O Si O O O O O O O Si O O Si Si O O Si O O Si O O Si O Si O Si O Si O O O Si O O O O O Si Si O O O Si O O O O Si O O Si O O O O O Si O Si O Si Si Si O O O O O Hf O Hf O O Hf Hf Hf Hf Hf O O O Hf O O O O Hf O Hf O O O O O O O O O O O O O Hf O Hf Hf O Hf Hf O O O O Hf Hf O O O Hf O O Hf O Hf Hf Hf O O O Hf O O O O Hf O O O Tb O O O Tb O Tb O O O O O Tb O O Tb Tb Tb Tb", "tags": "11101010011010101100010010001110100001111110111101101010100001010011101011112111111121212122222122121222122212212221111121112221112222112212212111111111111111111111", "positions_angstrom": [[1.518, 5.73, 13.024], [6.004, 8.935, 10.301], [9.571, 7.727, 16.102], [6.634, 8.382, 7.469], [2.651, 7.323, 15.082], [3.826, 2.789, 8.784], [6.802, 7.981, 11.347], [9.465, 2.589, 8.237], [0.504, 2.255, 7.773], [9.559, 3.794, 12.158], [4.482, 8.459, 10.024], [0.215, 10.23, 7.731], [3.061, 6.504, 11.058], [9.564, 5.928, 6.05], [3.047, 9.072, 12.026], [0.152, 10.073, 6.095], [1.453, 5.042, 15.581], [6.51, 2.453, 10.078], [8.408, 1.641, 5.8], [4.251, 2.934, 7.244], [5.741, 6.997, 7.471], [1.61, 8.33, 9.896], [5.97, 5.375, 7.392], [7.142, 5.053, 6.328], [7.474, 4.75, 11.097], [5.689, 0.572, 6.062], [8.088, 7.968, 6.926], [10.138, 7.206, 8.36], [9.571, 2.291, 11.515], [2.117, 4.035, 10.718], [6.3, 4.083, 10.276], [8.391, 1.663, 7.435], [2.786, 2.663, 10.096], [6.766, 9.087, 8.911], [2.854, 0.858, 6.108], [1.548, 0.157, 5.436], [4.211, 0.313, 5.392], [1.706, 1.419, 9.836], [0.187, 7.461, 9.863], [5.232, 2.601, 16.296], [4.971, 4.156, 11.242], [8.677, 6.423, 12.564], [3.503, 2.064, 11.469], [4.683, 4.481, 6.945], [1.804, 5.524, 11.418], [3.029, 8.109, 10.76], [7.515, 4.281, 13.764], [9.482, 2.351, 9.86], [3.076, 2.492, 6.183], [1.482, 6.364, 14.587], [0.52, 6.039, 10.568], [6.43, 4.784, 8.828], [9.473, 8.144, 10.701], [9.149, 4.119, 7.84], [8.299, 4.834, 12.496], [2.651, 0.53, 7.718], [0.09, 7.207, 14.941], [9.586, 7.378, 6.827], [9.504, 0.503, 5.402], [8.792, 3.213, 5.401], [6.974, 1.133, 5.212], [6.064, 10.439, 11.05], [6.045, 9.573, 6.556], [6.678, 1.44, 11.313], [5.433, 1.809, 7.099], [8.686, 4.574, 6.347], [8.168, 1.463, 11.907], [8.413, 7.908, 11.941], [4.497, 3.058, 12.381], [1.196, 0.878, 8.352], [5.798, 2.006, 12.603], [10.424, 8.464, 5.929], [6.94, 0.242, 14.71], [3.365, 2.369, 18.207], [1.621, 5.046, 19.695], [6.761, 3.95, 19.697], [10.271, 1.208, 21.973], [3.328, 3.861, 19.64], [5.083, 7.824, 20.128], [8.529, 5.067, 19.921], [5.238, 1.424, 18.022], [8.597, 1.283, 18.672], [10.323, 9.203, 19.601], [8.438, 6.43, 18.371], [6.771, 4.987, 23.362], [1.502, 2.36, 16.418], [5.023, 8.939, 23.726], [6.991, 2.567, 18.214], [5.023, 7.571, 22.256], [5.105, 2.587, 20.069], [3.267, 3.736, 21.776], [6.771, 6.454, 21.967], [10.275, 3.736, 21.779], [10.271, 4.985, 23.365], [3.269, 1.207, 21.971], [6.656, 9.362, 16.263], [5.018, 3.689, 23.727], [1.524, 8.935, 23.728], [6.624, 7.97, 18.008], [10.27, 6.455, 21.972], [7.102, 0.062, 17.996], [1.523, 3.688, 23.739], [1.52, 0.878, 23.788], [8.521, 0.882, 23.787], [1.487, 10.392, 19.968], [8.518, 6.133, 23.785], [6.778, 3.734, 21.779], [5.022, 0.88, 23.78], [8.555, 2.586, 20.216], [5.022, 2.32, 22.255], [6.779, 8.984, 21.773], [1.445, 1.332, 18.296], [1.52, 7.57, 22.253], [1.52, 6.132, 23.786], [8.522, 7.572, 22.254], [10.32, 4.031, 19.696], [5.44, 8.419, 15.051], [3.555, 5.091, 17.816], [10.123, 2.658, 18.192], [1.45, 7.842, 19.932], [10.271, 10.232, 23.359], [3.157, 9.248, 19.516], [1.5, 2.568, 20.053], [8.937, 2.127, 15.343], [3.273, 6.456, 21.971], [6.774, 10.235, 23.358], [10.273, 8.984, 21.772], [8.526, 10.326, 20.064], [6.72, 9.25, 19.657], [8.555, 7.81, 19.942], [1.52, 2.323, 22.262], [8.523, 2.324, 22.26], [3.27, 10.232, 23.358], [8.526, 3.69, 23.737], [8.464, 6.584, 16.339], [6.703, 5.369, 18.149], [3.27, 4.984, 23.363], [6.775, 1.206, 21.968], [3.852, 0.187, 14.072], [5.023, 6.132, 23.789], [8.525, 8.938, 23.729], [5.023, 6.52, 18.532], [3.27, 8.984, 21.771], [3.456, 7.794, 18.046], [0.139, 1.38, 12.287], [3.294, 3.552, 16.026], [1.079, 10.177, 14.51], [3.951, 3.51, 13.779], [10.213, 0.138, 18.122], [1.625, 6.458, 18.04], [4.946, 10.342, 19.525], [9.448, 0.141, 14.261], [8.458, 9.115, 12.962], [4.967, 5.124, 19.989], [10.251, 7.876, 17.667], [10.145, 5.224, 17.96], [2.543, 10.228, 17.745], [6.826, 2.497, 14.833], [4.972, 10.378, 16.744], [8.802, 9.129, 15.828], [5.54, 9.672, 13.373], [10.26, 3.627, 16.189], [3.137, 9.401, 15.738], [2.115, 0.372, 12.811]]}, "structure_after_r2SCAN": {"cell_angstrom": [10.5, 10.5, 29.0], "elements": "O Si Si Si O O O Si O O O O O O O Si O O Si Si O O Si O O Si O O Si O Si O Si O Si O O O Si O O O O O Si Si O O O Si O O O O Si O O Si O O O O O Si O Si O Si Si Si O O O O O Hf O Hf O O Hf Hf Hf Hf Hf O O O Hf O O O O Hf O Hf O O O O O O O O O O O O O Hf O Hf Hf O Hf Hf O O O O Hf Hf O O O Hf O O Hf O Hf Hf Hf O O O Hf O O O O Hf O O O Tb O O O Tb O Tb O O O O O Tb O O Tb Tb Tb Tb", "tags": "11101010011010101100010010001110100001111110111101101010100001010011101011112111111121212122222122121222122212212221111121112221112222112212212111111111111111111111", "positions_angstrom": [[1.602, 5.544, 12.871], [5.942, 8.857, 10.238], [9.574, 7.373, 15.836], [6.634, 8.382, 7.469], [2.641, 6.984, 15.062], [3.826, 2.789, 8.784], [6.704, 7.819, 11.219], [9.465, 2.589, 8.237], [0.504, 2.255, 7.773], [9.621, 3.698, 12.158], [4.429, 8.422, 9.863], [0.215, 10.23, 7.731], [3.075, 6.407, 10.884], [9.564, 5.928, 6.05], [3.194, 8.912, 11.996], [0.152, 10.073, 6.095], [1.441, 4.741, 15.379], [6.487, 2.36, 9.97], [8.408, 1.641, 5.8], [4.251, 2.934, 7.244], [5.741, 6.997, 7.471], [1.57, 8.314, 9.949], [5.97, 5.375, 7.392], [7.142, 5.053, 6.328], [7.547, 4.542, 11.04], [5.689, 0.572, 6.062], [8.088, 7.968, 6.926], [10.138, 7.206, 8.36], [9.575, 2.202, 11.492], [2.097, 3.95, 10.605], [6.32, 3.99, 10.223], [8.391, 1.663, 7.435], [2.789, 2.59, 10.06], [6.766, 9.087, 8.911], [2.854, 0.858, 6.108], [1.548, 0.157, 5.436], [4.211, 0.313, 5.392], [1.702, 1.349, 9.838], [0.168, 7.415, 9.866], [5.204, 2.228, 16.085], [4.999, 4.09, 11.181], [8.59, 6.309, 12.492], [3.531, 1.986, 11.394], [4.683, 4.481, 6.945], [1.83, 5.425, 11.278], [3.044, 8.019, 10.689], [7.559, 4.104, 13.719], [9.492, 2.318, 9.841], [3.076, 2.492, 6.183], [1.501, 6.08, 14.434], [0.522, 5.97, 10.493], [6.43, 4.784, 8.828], [9.419, 8.046, 10.675], [9.149, 4.119, 7.84], [8.316, 4.697, 12.463], [2.651, 0.53, 7.718], [0.101, 6.928, 14.656], [9.586, 7.378, 6.827], [9.504, 0.503, 5.402], [8.792, 3.213, 5.401], [6.974, 1.133, 5.212], [6.034, 10.361, 10.966], [6.045, 9.573, 6.556], [6.673, 1.354, 11.212], [5.433, 1.809, 7.099], [8.686, 4.574, 6.347], [8.156, 1.38, 11.817], [8.298, 7.772, 11.847], [4.526, 2.974, 12.296], [1.196, 0.878, 8.352], [5.808, 1.912, 12.51], [10.424, 8.464, 5.929], [6.917, 0.014, 14.603], [3.377, 1.997, 17.932], [1.691, 4.675, 19.374], [6.83, 3.565, 19.383], [10.338, 0.794, 21.654], [3.376, 3.496, 19.348], [5.182, 7.418, 19.828], [8.581, 4.692, 19.634], [5.28, 1.066, 17.782], [8.65, 0.912, 18.343], [10.379, 8.841, 19.3], [8.496, 6.058, 18.099], [6.838, 4.573, 23.042], [1.492, 2.007, 16.119], [5.089, 8.525, 23.407], [7.07, 2.225, 17.846], [5.089, 7.157, 21.936], [5.188, 2.185, 19.73], [3.334, 3.322, 21.456], [6.838, 6.04, 21.648], [10.341, 3.322, 21.459], [10.337, 4.571, 23.045], [3.336, 0.793, 21.651], [6.632, 9.002, 16.029], [5.085, 3.276, 23.407], [1.59, 8.521, 23.408], [6.677, 7.603, 17.696], [10.337, 6.041, 21.652], [7.119, -0.293, 17.724], [1.59, 3.275, 23.419], [1.587, 0.464, 23.469], [8.588, 0.468, 23.468], [1.52, 10.032, 19.695], [8.584, 5.719, 23.466], [6.845, 3.32, 21.459], [5.089, 0.466, 23.461], [8.593, 2.196, 19.892], [5.088, 1.907, 21.935], [6.845, 8.57, 21.453], [1.473, 0.98, 18.015], [1.587, 7.156, 21.934], [1.587, 5.718, 23.466], [8.588, 7.158, 21.934], [10.386, 3.667, 19.414], [5.389, 8.164, 14.754], [3.614, 4.737, 17.529], [10.181, 2.304, 17.916], [1.506, 7.47, 19.606], [10.338, 9.818, 23.039], [3.202, 8.882, 19.241], [1.546, 2.198, 19.759], [8.944, 1.775, 15.225], [3.34, 6.042, 21.652], [6.84, 9.822, 23.038], [10.34, 8.571, 21.452], [8.588, 9.952, 19.74], [6.774, 8.873, 19.37], [8.604, 7.432, 19.646], [1.587, 1.909, 21.943], [8.59, 1.911, 21.941], [3.337, 9.818, 23.038], [8.593, 3.276, 23.418], [8.533, 6.169, 16.05], [6.767, 5.005, 17.861], [3.337, 4.57, 23.043], [6.842, 0.792, 21.648], [3.814, 0.143, 13.981], [5.09, 5.718, 23.469], [8.591, 8.525, 23.409], [5.085, 6.144, 18.24], [3.337, 8.57, 21.451], [3.547, 7.453, 17.776], [0.122, 1.253, 12.232], [3.297, 3.21, 15.814], [1.078, 9.831, 14.294], [3.959, 3.451, 13.661], [10.264, -0.229, 17.801], [1.704, 6.116, 17.703], [4.993, 9.95, 19.27], [9.444, -0.127, 14.147], [8.274, 9.012, 12.815], [5.029, 4.724, 19.686], [10.269, 7.524, 17.375], [10.196, 4.877, 17.705], [2.548, 9.86, 17.49], [6.866, 2.265, 14.746], [4.964, 9.989, 16.555], [8.768, 8.753, 15.578], [5.49, 9.592, 13.217], [10.268, 3.331, 15.949], [3.142, 9.096, 15.523], [2.108, 0.213, 12.698]]}, "notes_on_the_results": {"known_limit": "Where our DFT code holds a lanthanide's 4f shell in the core, it uses pslibrary's PAW files with an added f projector. That projector was set by agreement with VASP, so a repeat in VASP isn't wholly independent. "}, "run_times": ["melt and quench of 2 cells with the learned potential PET-MAD, 64 runs (164 atoms): 2,140 to 5,360 s each on 4 vCPUs (AMD EPYC, Intel Xeon).", "r²SCAN relaxation in our DFT code, 128 runs (164 atoms): 125 to 1,209 s each on 16 vCPUs (AMD EPYC, Intel Xeon).", "HSE06 single point in our DFT code, 4 runs (164 atoms): 485 to 1,834 s each on 16 vCPUs (AMD EPYC, Intel Xeon)."]}